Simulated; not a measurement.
{"material": "amorphous Ba₀.₈Ti₀.₂O₁.₂ on GaN", "family": "amorphous insulators on GaN and silicon carbide", "design": {"channel": "GaN", "host": "Ba", "guest": "Ti", "share": 0.2, "nitrogen": 0}, "what": "one cell of amorphous Ba₀.₈Ti₀.₂O₁.₂", "formula": "Ba32Ti8O48", "method": "Quenched from the melt with the learned potential PET-MAD, which also gave the vibrations, and relaxed with its cell in r²SCAN (our DFT code). The gap with vibrations is from one snapshot, so its difference from the gap at rest is noisy. A gap is at Γ. It passes over one filled level for every 20 anions, and up to as many empty ones that are spread over fewer than ten atoms. The optical permittivity is from r²SCAN in VASP.", "check_against_measurements": {"summary": "Barriers for holes were compared with 18 photoemission values from three groups, mostly of simple oxides on GaN. A change of insulator within one group's values was 0.63 eV off, against 1.03 eV for predicting no change, but among the metal oxides alone it was hardly better than predicting no change. Barriers for electrons failed the same check (1.6 eV off, no better than no change), and oxynitrides, the interface's own dipole and the other properties are unchecked.", "properties": {"barrier for holes": {"bar": "missed, with an error in a change of 0.63 eV, where 0.5 was allowed and predicting no change gives 1.03", "least_change_taken_as_resolved": "0.65 eV"}}, "failed": {"barrier for electrons": "an error in a change of 1.63 eV, against a bar of 0.50 and 1.60 for predicting no change"}}, "known_limit": "Against 12 measured cases on GaN and SiC, ten of this method's conduction edges were within about 0.8 eV, as often high as low. MgO's was about 3 eV too low, and that of an oxide of Al and Ti 1.5 eV too high. So a change in the barrier for electrons between insulators was no better than predicting none.", "caveats": ["By our own rule, a cell is partly crystallised if its cations' strongest Bragg peak is over half a perfect crystal's. Glassy ones have 0.15 to 0.4 of it, and some lie between.", "The hybrid's gaps of these glasses can miss those of real films by about 2 eV either way. Silica's is 9.9 eV against a measured 8.9 (Afanas'ev and Stesmans, 2000), and MgO's barriers on GaN are 2.3 eV for holes and 0.1 for electrons, against a measured 1.2 and 2.8 (Supardan and colleagues, 2019)."], "quench_ps": 13.8, "partly_crystallised": false, "density_g_cm3": 4.814, "optical_permittivity_zz": 3.431, "gap_ev": {"r2scan": 2.955, "hse06": 3.847, "dielectric_dependent_pbe0": 4.911, "dielectric_dependent_pbe0_with_vibrations": 4.759}, "cations": {"Ba": {"anions_around": 5.125, "median_bond_angstrom": 2.689}, "Ti": {"anions_around": 4.0, "median_bond_angstrom": 1.812}}, "largest_force_left_ev_angstrom": 0.251, "structure_from_learned_potential": {"lattice_angstrom": [[12.485, 0.0, 0.0], [0.0, 12.485, 0.0], [0.0, 0.0, 12.485]], "sites_fractional": [["Ti", 0.7845, 0.7886, 0.1417], ["O", 0.0668, 0.9622, 0.4519], ["Ba", 0.9381, 0.533, 0.24], ["Ba", 0.3605, 0.9014, 0.1776], ["O", 0.5579, 0.0884, 0.6822], ["Ba", 0.4008, 0.1452, 0.8044], ["Ba", 0.6828, 0.2186, 0.8145], ["O", 0.8321, 0.1368, 0.3867], ["O", 0.2897, 0.0002, 0.7425], ["O", 0.1192, 0.8062, 0.8134], ["O", 0.038, 0.9861, 0.0584], ["Ti", 0.8949, 0.2432, 0.3063], ["O", 0.3477, 0.341, 0.301], ["O", 0.4156, 0.7191, 0.2482], ["O", 0.0246, 0.5526, 0.4214], ["Ba", 0.5879, 0.9021, 0.9579], ["O", 0.2548, 0.5097, 0.5277], ["O", 0.4988, 0.0508, 0.2541], ["Ba", 0.6553, 0.1559, 0.5042], ["Ba", 0.9471, 0.4718, 0.885], ["Ba", 0.3671, 0.1288, 0.3738], ["Ba", 0.74, 0.3345, 0.0946], ["Ba", 0.1194, 0.9499, 0.6637], ["Ba", 0.0602, 0.0493, 0.2517], ["O", 0.8309, 0.7445, 0.0054], ["O", 0.6637, 0.7219, 0.1791], ["O", 0.0658, 0.4346, 0.0598], ["O", 0.3092, 0.9499, 0.4645], ["Ba", 0.4533, 0.1789, 0.0872], ["Ba", 0.0635, 0.7949, 0.1069], ["O", 0.7602, 0.6495, 0.4485], ["Ba", 0.7206, 0.7159, 0.6378], ["O", 0.0745, 0.421, 0.7177], ["O", 0.5725, 0.5681, 0.6063], ["Ba", 0.1997, 0.2906, 0.1548], ["Ba", 0.4281, 0.4281, 0.5583], ["Ba", 0.3736, 0.8513, 0.6485], ["O", 0.9859, 0.0412, 0.7734], ["Ba", 0.2584, 0.6225, 0.3484], ["O", 0.7275, 0.9873, 0.8103], ["O", 0.2506, 0.1014, 0.2115], ["O", 0.4235, 0.3752, 0.7598], ["O", 0.6566, 0.1598, 0.0261], ["Ba", 0.2088, 0.0196, 0.9477], ["Ba", 0.8772, 0.0844, 0.9839], ["Ti", 0.1632, 0.5403, 0.0635], ["O", 0.8961, 0.7602, 0.2303], ["O", 0.5447, 0.2986, 0.413], ["O", 0.4293, 0.0127, 0.9781], ["O", 0.8796, 0.1893, 0.1722], ["O", 0.5578, 0.8486, 0.7378], ["Ba", 0.9108, 0.8457, 0.8246], ["Ba", 0.0978, 0.3906, 0.4915], ["Ba", 0.137, 0.6137, 0.6486], ["Ba", 0.2502, 0.3949, 0.8558], ["Ti", 0.7436, 0.635, 0.9486], ["O", 0.2605, 0.805, 0.9976], ["O", 0.3104, 0.6778, 0.7829], ["O", 0.2962, 0.4872, 0.0563], ["Ti", 0.6347, 0.966, 0.6989], ["O", 0.9143, 0.8174, 0.6287], ["O", 0.5999, 0.6592, 0.9462], ["O", 0.784, 0.5176, 0.0195], ["Ba", 0.6917, 0.0721, 0.2211], ["O", 0.6915, 0.9398, 0.5674], ["O", 0.1305, 0.6084, 0.1853], ["O", 0.7565, 0.9263, 0.1092], ["Ba", 0.4901, 0.5855, 0.1198], ["Ba", 0.7071, 0.4662, 0.4665], ["Ba", 0.8822, 0.0127, 0.5613], ["Ti", 0.1876, 0.8829, 0.423], ["O", 0.7985, 0.6259, 0.8159], ["O", 0.1774, 0.8492, 0.2815], ["O", 0.1306, 0.6159, 0.9371], ["O", 0.2674, 0.2243, 0.9571], ["O", 0.7859, 0.2108, 0.6377], ["O", 0.1843, 0.7647, 0.508], ["Ba", 0.9652, 0.2366, 0.7256], ["Ba", 0.5787, 0.721, 0.3656], ["O", 0.5464, 0.3661, 0.1703], ["Ba", 0.946, 0.7394, 0.4387], ["Ti", 0.4883, 0.3794, 0.3029], ["Ba", 0.4954, 0.5737, 0.7882], ["Ti", 0.217, 0.7294, 0.8842], ["O", 0.5145, 0.5166, 0.3465], ["O", 0.8601, 0.2822, 0.8867], ["O", 0.8208, 0.3694, 0.3058], ["O", 0.0385, 0.2622, 0.3278]]}, "structure_after_r2scan": {"lattice_angstrom": [[12.138, 0.004, -0.266], [0.004, 12.788, 0.628], [-0.266, 0.628, 12.361]], "sites_fractional": [["Ti", 0.7741, 0.7586, 0.1784], ["O", 0.1057, 0.9721, 0.4306], ["Ba", 0.9419, 0.5067, 0.2058], ["Ba", 0.3833, 0.8788, 0.1917], ["O", 0.6174, 0.1222, 0.7284], ["Ba", 0.4027, 0.092, 0.768], ["Ba", 0.6444, 0.3112, 0.8002], ["O", 0.9037, 0.251, 0.5073], ["O", 0.3297, 0.0273, 0.5998], ["O", 0.1526, 0.86, 0.892], ["O", 0.9968, 0.0083, 0.0414], ["Ti", 0.9092, 0.2456, 0.361], ["O", 0.3147, 0.4093, 0.3367], ["O", 0.4106, 0.6838, 0.2517], ["O", 0.0221, 0.5339, 0.4005], ["Ba", 0.5487, 0.8563, 0.9612], ["O", 0.2652, 0.4978, 0.586], ["O", 0.4969, 0.0372, 0.2625], ["Ba", 0.6625, 0.1934, 0.5238], ["Ba", 0.93, 0.4539, 0.8627], ["Ba", 0.3512, 0.0989, 0.3904], ["Ba", 0.687, 0.3363, 0.1356], ["Ba", 0.1581, 0.9311, 0.6472], ["Ba", 0.0468, 0.0597, 0.2329], ["O", 0.8302, 0.7268, 0.0449], ["O", 0.7798, 0.6388, 0.265], ["O", 0.0588, 0.4423, 0.0366], ["O", 0.3344, 0.8954, 0.3946], ["Ba", 0.4529, 0.1526, 0.0919], ["Ba", 0.0354, 0.8136, 0.0888], ["O", 0.7728, 0.6447, 0.5015], ["Ba", 0.7303, 0.7315, 0.6514], ["O", 0.059, 0.416, 0.7061], ["O", 0.5285, 0.6659, 0.5957], ["Ba", 0.2099, 0.3223, 0.1761], ["Ba", 0.4689, 0.4664, 0.5713], ["Ba", 0.4198, 0.8392, 0.5856], ["O", 0.9915, 0.0262, 0.7077], ["Ba", 0.2398, 0.6095, 0.3399], ["O", 0.7432, 0.9378, 0.8445], ["O", 0.2415, 0.1313, 0.17], ["O", 0.4695, 0.4302, 0.7831], ["O", 0.675, 0.1548, 0.0791], ["Ba", 0.1929, 0.0531, 0.9698], ["Ba", 0.8215, 0.0944, 0.9542], ["Ti", 0.1573, 0.547, 0.024], ["O", 0.8702, 0.846, 0.2362], ["O", 0.4859, 0.2581, 0.4238], ["O", 0.4076, 0.9956, 0.9862], ["O", 0.8593, 0.1174, 0.3333], ["O", 0.5295, 0.9073, 0.752], ["Ba", 0.9356, 0.855, 0.8125], ["Ba", 0.1264, 0.3841, 0.4987], ["Ba", 0.1244, 0.6159, 0.6468], ["Ba", 0.2597, 0.3908, 0.8138], ["Ti", 0.7544, 0.6252, 0.967], ["O", 0.3602, 0.7235, 0.9598], ["O", 0.2768, 0.7515, 0.7358], ["O", 0.2856, 0.4777, 0.029], ["Ti", 0.6535, 0.983, 0.7278], ["O", 0.9434, 0.8054, 0.6196], ["O", 0.607, 0.6476, 0.9611], ["O", 0.7875, 0.4953, 0.029], ["Ba", 0.6947, 0.0131, 0.2385], ["O", 0.7027, 0.9624, 0.5951], ["O", 0.1317, 0.6155, 0.1413], ["O", 0.639, 0.82, 0.1741], ["Ba", 0.4539, 0.5735, 0.1091], ["Ba", 0.7831, 0.4588, 0.4703], ["Ba", 0.9022, 0.9904, 0.5277], ["Ti", 0.1891, 0.866, 0.3889], ["O", 0.8091, 0.6338, 0.8346], ["O", 0.159, 0.8525, 0.2463], ["O", 0.1396, 0.6301, 0.8884], ["O", 0.2481, 0.2023, 0.8385], ["O", 0.6657, 0.3547, 0.6098], ["O", 0.1691, 0.7473, 0.4767], ["Ba", 0.9826, 0.2254, 0.7142], ["Ba", 0.5879, 0.6757, 0.3736], ["O", 0.4788, 0.3462, 0.1869], ["Ba", 0.9403, 0.7195, 0.4205], ["Ti", 0.4606, 0.3725, 0.3275], ["Ba", 0.4693, 0.619, 0.7969], ["Ti", 0.2373, 0.7472, 0.8751], ["O", 0.5556, 0.4761, 0.3623], ["O", 0.8509, 0.2729, 0.853], ["O", 0.8181, 0.3499, 0.2974], ["O", 0.0467, 0.2672, 0.3105]]}, "run_times": ["r²SCAN and HSE06 on the channel's crystal in our DFT code (4 atoms): 11 s on 16 vCPUs (Intel Xeon).", "melt, quench and vibrations of the glass with PET-MAD, 6 runs (88 atoms): 567 to 1,671 s each on 4 vCPUs (AMD EPYC, Intel Xeon).", "r²SCAN relaxation of the glass in our DFT code, 6 runs (88 atoms): 471 to 1,022 s each on 16 vCPUs (Intel Xeon).", "levels of the glass in our DFT code, once with HSE06 and twice with dielectric-dependent PBE0, 6 runs (88 atoms): 453 to 738 s each on 16 vCPUs (Intel Xeon).", "melt and quench of the insulator on the channel with PET-MAD, 10 runs (276 atoms): 852 to 2,366 s each on 16 vCPUs (AMD EPYC).", "r²SCAN relaxation of the stack in our DFT code, 10 runs (366 atoms): 873 to 1,919 s each on 16 vCPUs (Intel Xeon)."]}